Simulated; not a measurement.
{"material": "amorphous SiO₂/largely crystalline HfO₂ with an oxide layer of Sn", "family": "dipole layers between amorphous silica and largely crystalline hafnia", "design": {"dopant": "Sn", "codopant": null, "share": 50}, "added_cations_1e14_per_cm2": {"Sn": 7.26}, "method": "Learned potentials made this structure. NEP89 quenched the two films, and PET-MAD relaxed them, and then, with every mass set to 25 u, melted the middle of the stack at 5000 K, held it at 3200 K for 4.5 ps, cooled it to 1400 K in 9 ps and then to 100 K, and relaxed it. r²SCAN at 500 eV (PAW, Γ point, dipole correction) then relaxed it for up to 12 steps, towards 0.12 eV/Å. Atoms tagged 0 stayed where the potentials put them, and those tagged 2 moved as one body. The undoped stacks' and crystalline oxides' values were calculated beforehand in the DFT code, with the same PAW files. A threshold shift is the vacuum step of a blank, which is the same stack with a layer of HfO₂, less this stack's.", "check_against_measurements": "This method missed its check: for six elements, differences between mean shifts were 0.32 V off, where 0.25 was allowed and predicting no change gives 0.44. That supports a large change's direction, and not its size. The other quantities are unchecked. No measured shift was compared for Sn.", "limits": "There is no silicon channel, gate metal or fixed charge, and the layer was put at the interface by hand. The potentials have no explicit long-range electrostatics. PET-MAD's energies favour large dipoles more than r²SCAN's do, so it probably exaggerates differences between layers. The slab's free faces can set its gap. The melt's height is fixed by an assumed volume for each oxide, which the added thickness mostly repeats.", "note": "This is one small glass. Its step scatters from glass to glass by 0.6 to 1.2 V, depending on the layer, so only the mean of many is a prediction. A state's shares are as the DFT code divides it among the atoms, and another division would give other shares.", "zero_of_the_shifts": "The blank only adds HfO₂ to HfO₂, which should shift nothing, yet its vacuum step lies 0.26 ± 0.05 V from that of the stack with no layer, for an unknown cause. So the zero of these shifts is unsure by about that much, and those from the blank were mostly more negative than the measured ones. This layer's mean shift is negative from the blank and positive from the stack with no layer, so the calculation doesn't show which way it moves a threshold.", "threshold_shift_of_all_cells_V": {"mean": -0.005, "standard_error": 0.066, "cells": 121, "mean_from_the_stack_with_no_layer": 0.246}, "r2SCAN": {"vacuum_step_hafnia_less_silica_eV": -1.908, "slab_gap_eV": 2.858, "highest_filled_state_shares": {"O": 0.96, "Si": 0.03, "Hf": 0.0, "Sn": 0.01}, "lowest_empty_state_shares": {"O": 0.6, "Si": 0.03, "Hf": 0.05, "Sn": 0.32}, "threshold_shift_V": 0.52, "largest_force_left_eV_per_angstrom": 0.212, "dopants": {"Sn": {"effective_coordination_number": 4.66, "oxygen_bond_angstrom": 2.009, "share_of_its_oxygens_on_Si": 0.48, "share_of_its_oxygens_on_Hf": 0.45}}, "Si_O_Si_bridges": 41, "oxygens_on_one_Si": 14, "O_O_bonds": 0}, "structure_from_the_learned_potentials": {"cell_angstrom": [10.5, 10.5, 30.0], "elements": "O O O Si O O Si Si O O O O O O Si O O Si Si O O O Si O O Si Si Si Si O O O Si Si O O O O O O O O O Si O Si O O O O O O Si Si Si O Si O Si O Si O O Si O Si Si O O O O O O O Hf O O O Hf O O O Hf O O O O Hf Hf Hf O Hf Hf Hf O Hf Hf O Hf O Hf Hf O O O Hf Hf O O O O O Hf O O O Hf O O O Hf Hf O Hf O Hf Hf O O O O O O O O O Hf O O O O O O O O O O O O Sn O O Sn Sn Sn O O O Sn O Sn O O O Sn Sn O O", "tags": "001010111011001110000110000011110101011110001100110011000111111100001100212122211211121222112121112111212212211112122212222121111112221122221212111111111111111111111111", "positions_angstrom": [[1.993, 1.491, 9.074], [4.124, 2.274, 7.677], [1.841, 9.821, 12.07], [9.264, 4.665, 6.152], [8.351, 8.995, 10.322], [5.684, 2.677, 5.645], [4.835, 9.404, 9.558], [4.661, 2.818, 12.696], [8.289, 1.035, 10.456], [8.797, 4.752, 7.707], [8.416, 7.162, 15.249], [0.562, 5.828, 9.961], [2.145, 7.383, 8.137], [10.11, 0.345, 8.829], [5.21, 4.25, 10.273], [7.076, 9.969, 12.47], [1.469, 4.674, 12.092], [0.971, 0.713, 8.066], [4.201, 2.12, 6.071], [4.209, 0.537, 5.709], [8.827, 8.846, 6.162], [3.407, 1.967, 12.132], [8.672, 10.346, 9.437], [0.707, 1.694, 6.784], [6.186, 9.282, 6.142], [2.077, 8.446, 6.904], [9.853, 7.606, 6.472], [4.667, 9.713, 6.53], [3.778, 0.027, 14.906], [7.817, 3.743, 15.176], [5.071, 5.683, 10.978], [6.472, 4.44, 9.253], [0.854, 7.152, 9.102], [7.271, 7.101, 14.079], [7.365, 2.613, 7.776], [5.592, 3.157, 11.404], [4.688, 10.034, 8.118], [5.05, 8.213, 12.157], [0.755, 7.243, 12.325], [0.703, 8.475, 10.102], [4.648, 10.446, 13.505], [10.065, 7.369, 8.098], [2.804, 2.816, 5.498], [7.881, 3.848, 8.694], [5.112, 10.376, 10.781], [9.19, 2.289, 11.011], [1.689, 9.894, 7.509], [1.978, 3.761, 7.775], [6.084, 8.072, 14.618], [3.756, 3.702, 9.689], [3.549, 8.567, 6.229], [7.71, 10.076, 8.165], [5.481, 9.758, 12.325], [1.386, 6.079, 11.343], [2.926, 2.761, 8.644], [8.186, 3.61, 5.479], [1.425, 3.113, 6.39], [4.631, 7.89, 9.776], [8.284, 8.993, 11.964], [2.717, 6.758, 10.71], [4.215, 6.994, 11.362], [8.593, 2.818, 12.418], [8.906, 3.43, 9.88], [0.67, 8.764, 11.708], [9.304, 6.249, 5.736], [7.235, 2.443, 6.154], [7.643, 9.903, 6.555], [7.726, 0.898, 5.863], [7.976, 7.576, 12.668], [4.064, 4.177, 13.416], [0.268, 4.088, 5.819], [0.856, 7.983, 5.921], [8.35, 4.673, 24.468], [9.559, 8.27, 20.866], [1.806, 2.92, 24.092], [6.06, 3.896, 16.854], [8.348, 1.174, 24.464], [0.334, 9.921, 22.707], [9.721, 8.17, 22.993], [1.843, 1.331, 20.212], [2.327, 0.76, 14.52], [0.332, 2.922, 22.705], [0.02, 8.144, 18.997], [1.298, 4.27, 17.715], [9.275, 4.63, 20.789], [3.057, 9.928, 22.509], [1.393, 1.114, 17.386], [1.807, 9.921, 24.094], [1.807, 6.42, 24.088], [7.057, 6.421, 24.096], [9.149, 6.624, 18.937], [3.103, 2.859, 20.414], [4.473, 8.173, 22.99], [3.225, 10.02, 20.278], [3.101, 8.173, 24.46], [5.437, 4.563, 18.675], [7.876, 6.746, 20.451], [6.943, 8.462, 20.386], [7.054, 2.92, 24.093], [3.495, 9.017, 15.396], [8.304, 2.694, 20.411], [0.011, 4.919, 19.111], [0.658, 1.172, 24.52], [9.645, 2.65, 18.798], [3.101, 4.67, 24.459], [9.72, 1.171, 22.993], [0.335, 0.892, 19.013], [5.91, 8.175, 24.521], [5.583, 2.92, 22.702], [3.704, 5.824, 18.469], [7.055, 1.141, 20.289], [9.215, 4.766, 17.337], [8.114, 10.001, 20.416], [3.059, 6.423, 22.504], [0.662, 6.941, 17.225], [5.585, 6.423, 22.706], [4.468, 1.17, 22.993], [0.66, 4.674, 24.518], [4.492, 5.702, 15.775], [8.308, 9.921, 22.509], [7.056, 9.921, 24.093], [9.719, 4.672, 22.993], [8.351, 8.171, 24.466], [2.499, 5.53, 16.868], [0.66, 8.168, 24.519], [3.005, 6.223, 20.382], [8.088, 3.029, 17.119], [0.232, 1.824, 11.203], [9.389, 9.898, 18.749], [9.614, 1.096, 20.874], [4.332, 4.613, 20.79], [8.307, 6.421, 22.51], [0.335, 6.42, 22.699], [5.909, 4.671, 24.517], [4.244, 1.186, 20.97], [1.718, 4.336, 20.325], [4.472, 4.671, 22.988], [5.907, 1.17, 24.519], [3.054, 2.917, 22.506], [3.1, 1.173, 24.468], [7.178, 3.543, 19.019], [8.305, 2.925, 22.509], [1.458, 9.502, 19.349], [5.587, 9.922, 22.7], [3.534, 6.598, 12.942], [5.67, 2.463, 13.923], [0.832, 2.591, 13.78], [2.164, 6.498, 15.104], [9.797, 2.315, 15.866], [5.786, 4.247, 14.879], [2.497, 3.813, 15.576], [3.782, 8.091, 20.772], [5.215, 1.153, 17.811], [9.412, 3.297, 14.098], [1.349, 2.164, 15.782], [7.088, 1.298, 17.336], [4.364, 0.999, 16.038], [4.302, 2.771, 18.699], [9.817, 6.091, 16.011], [6.617, 5.665, 13.772], [2.244, 4.929, 13.855], [9.81, 9.453, 12.328], [4.381, 10.171, 18.72], [6.347, 6.004, 19.557], [4.216, 7.364, 14.636], [1.637, 1.244, 12.5], [1.173, 6.658, 19.754], [10.499, 4.977, 14.5]]}, "structure_after_r2SCAN": {"cell_angstrom": [10.5, 10.5, 30.0], "elements": "O O O Si O O Si Si O O O O O O Si O O Si Si O O O Si O O Si Si Si Si O O O Si Si O O O O O O O O O Si O Si O O O O O O Si Si Si O Si O Si O Si O O Si O Si Si O O O O O O O Hf O O O Hf O O O Hf O O O O Hf Hf Hf O Hf Hf Hf O Hf Hf O Hf O Hf Hf O O O Hf Hf O O O O O Hf O O O Hf O O O Hf Hf O Hf O Hf Hf O O O O O O O O O Hf O O O O O O O O O O O O Sn O O Sn Sn Sn O O O Sn O Sn O O O Sn Sn O O", "tags": "001010111011001110000110000011110101011110001100110011000111111100001100212122211211121222112121112111212212211112122212222121111112221122221212111111111111111111111111", "positions_angstrom": [[1.993, 1.491, 9.074], [4.124, 2.274, 7.677], [1.929, 9.709, 12.057], [9.264, 4.665, 6.152], [8.386, 8.936, 10.373], [5.684, 2.677, 5.645], [4.824, 9.422, 9.568], [4.632, 2.802, 12.639], [8.302, 0.974, 10.476], [8.797, 4.752, 7.707], [8.563, 6.831, 15.44], [0.537, 5.834, 9.964], [2.145, 7.383, 8.137], [10.11, 0.345, 8.829], [5.228, 4.23, 10.265], [7.178, 9.87, 12.563], [1.342, 4.59, 12.082], [0.971, 0.713, 8.066], [4.201, 2.12, 6.071], [4.209, 0.537, 5.709], [8.827, 8.846, 6.162], [3.472, 1.816, 12.086], [8.684, 10.289, 9.451], [0.707, 1.694, 6.784], [6.186, 9.282, 6.142], [2.077, 8.446, 6.904], [9.853, 7.606, 6.472], [4.667, 9.713, 6.53], [3.793, -0.324, 14.875], [7.93, 3.119, 15.2], [5.141, 5.675, 10.934], [6.479, 4.431, 9.238], [0.854, 7.152, 9.102], [7.459, 6.828, 14.185], [7.365, 2.613, 7.776], [5.624, 3.128, 11.392], [4.688, 10.034, 8.118], [5.359, 8.062, 12.021], [0.802, 7.175, 12.321], [0.73, 8.466, 10.106], [4.686, 10.194, 13.498], [10.065, 7.369, 8.098], [2.804, 2.816, 5.498], [7.881, 3.848, 8.694], [5.224, 10.328, 10.806], [9.225, 2.221, 10.995], [1.689, 9.894, 7.509], [1.978, 3.761, 7.775], [6.176, 7.673, 14.699], [3.764, 3.674, 9.705], [3.549, 8.567, 6.229], [7.71, 10.076, 8.165], [5.598, 9.612, 12.312], [1.409, 5.997, 11.341], [2.926, 2.761, 8.644], [8.186, 3.61, 5.479], [1.425, 3.113, 6.39], [4.47, 7.934, 9.766], [8.362, 8.88, 12.032], [2.753, 6.576, 10.663], [4.251, 6.968, 11.314], [8.671, 2.741, 12.433], [8.905, 3.372, 9.878], [0.723, 8.682, 11.718], [9.304, 6.249, 5.736], [7.235, 2.443, 6.154], [7.643, 9.903, 6.555], [7.726, 0.898, 5.863], [8.146, 7.475, 12.833], [3.972, 4.18, 13.194], [0.268, 4.088, 5.819], [0.856, 7.983, 5.921], [8.675, 3.781, 24.536], [9.922, 7.393, 20.947], [2.131, 2.028, 24.16], [6.319, 3.452, 16.939], [8.673, 0.282, 24.532], [0.66, 9.029, 22.775], [10.046, 7.278, 23.061], [2.186, 0.412, 20.279], [2.373, 0.496, 14.551], [0.658, 2.03, 22.773], [0.372, 7.31, 19.083], [1.517, 3.533, 17.534], [9.579, 3.792, 20.842], [3.383, 9.036, 22.577], [1.602, 0.552, 17.442], [2.132, 9.029, 24.162], [2.132, 5.528, 24.156], [7.383, 5.529, 24.164], [9.465, 5.798, 18.969], [3.424, 1.958, 20.485], [4.798, 7.281, 23.058], [3.572, 9.149, 20.302], [3.426, 7.281, 24.528], [5.718, 3.739, 18.822], [8.237, 5.862, 20.53], [7.308, 7.582, 20.434], [7.379, 2.028, 24.161], [3.538, 8.657, 15.343], [8.625, 1.84, 20.447], [0.295, 4.004, 19.125], [0.983, 0.28, 24.588], [9.993, 1.89, 18.872], [3.426, 3.778, 24.526], [10.046, 0.279, 23.061], [0.667, 0.058, 19.06], [6.235, 7.283, 24.589], [5.908, 2.028, 22.77], [3.987, 4.981, 18.503], [7.418, 0.262, 20.283], [9.426, 4.045, 17.347], [8.463, 9.128, 20.476], [3.384, 5.531, 22.572], [0.908, 6.3, 17.254], [5.91, 5.531, 22.774], [4.793, 0.278, 23.061], [0.985, 3.782, 24.586], [4.727, 5.345, 15.804], [8.634, 9.029, 22.577], [7.381, 9.029, 24.16], [10.044, 3.78, 23.061], [8.676, 7.279, 24.534], [2.767, 4.966, 16.84], [0.985, 7.276, 24.587], [3.311, 5.36, 20.423], [8.252, 2.353, 17.086], [0.258, 1.713, 11.248], [9.73, 9.047, 18.81], [9.952, 0.249, 20.922], [4.587, 3.731, 20.869], [8.632, 5.529, 22.578], [0.66, 5.528, 22.767], [6.234, 3.779, 24.585], [4.586, 0.29, 21.026], [2.0, 3.373, 20.224], [4.797, 3.779, 23.056], [6.232, 0.278, 24.587], [3.379, 2.025, 22.573], [3.425, 0.281, 24.536], [7.474, 2.688, 19.05], [8.63, 2.033, 22.576], [1.82, 8.662, 19.329], [5.912, 9.03, 22.768], [3.558, 6.717, 12.844], [5.529, 2.368, 13.931], [1.059, 2.501, 13.78], [2.399, 5.99, 15.108], [10.018, 1.792, 15.789], [6.027, 3.964, 14.975], [2.822, 3.347, 15.524], [4.086, 7.207, 20.803], [5.406, 0.35, 17.746], [9.568, 2.935, 14.115], [1.55, 1.831, 15.986], [7.239, 0.629, 17.197], [4.419, 0.563, 16.077], [4.619, 1.936, 18.779], [9.838, 5.61, 16.221], [6.991, 5.307, 13.878], [2.129, 4.439, 13.846], [9.883, 9.388, 12.361], [4.662, 9.34, 18.687], [6.635, 5.079, 19.847], [4.292, 6.99, 14.613], [1.722, 1.104, 12.477], [1.49, 5.751, 19.771], [10.541, 4.639, 14.643]]}, "run_times": ["melt and quench of 2 cells with the learned potential PET-MAD, 64 runs (168 atoms): 2,210 to 6,397 s each on 4 vCPUs (AMD EPYC, Intel Xeon).", "r²SCAN relaxation, 126 runs (168 atoms): 108 to 1,826 s each on 16 vCPUs (AMD EPYC, Intel Xeon).", "HSE06 single point, 4 runs (168 atoms): 455 to 894 s each on 16 vCPUs (AMD EPYC, Intel Xeon)."]}